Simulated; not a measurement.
{"step": "AlClI* → AlCl* + I*", "face": "D0₂₃-ZrAl₃(110)", "about": "Part of a network of reactions for the thermal atomic layer deposition of ZrAl3 on itself. The slab was cut from the crystal at rev-vdW-DF2's lattice (a = 4.007, c = 17.296 Å), and is 8.6 Å thick, with its lowest 57% of atoms held and Al outermost. In rev-vdW-DF2 it had the lowest surface energy of 26 endings of 5 low-index faces that aren't polar, each in its smallest cell, at chemical potentials midway between those of the film's equilibria with its two neighbouring solids. In rev-vdW-DF2's tests of this slab with Cl, CO and an adatom, a finer k-mesh than the energies' moved an energy of adsorption by up to 0.03 eV (1.9%), a wider cell (where the site was the same) by 0.01 eV (0.7%), and more held layers by 0.05 eV (3.6%), where the percentages are of those energies' mean size. The film is taken to be this form of the crystal, though it may grow in another, or be amorphous.", "method": "Plane-wave PAW DFT in our DFT code. rev-vdW-DF2 made the structures and vibrations, from starts that learned potentials proposed, and r²SCAN+rVV10, optB88-vdW and RPBE are single points on those structures. optB88-vdW is close kin to rev-vdW-DF2, so their agreement shows little, and RPBE has no dispersion, so it binds large fragments too weakly. A star marks what is adsorbed. Each fragment is alone in its cell on a clean face, where a film that grows is crowded and rough. Energies are electronic, with no zero-point energy unless they say so. The slab is Al66Zr18, with its lowest 48 atoms held, in a cell of 1.47 nm² by 25 Å, with a dipole correction. Its k-mesh is 2×2 shifted for structures and 3×3 shifted for energies, which are extrapolated from a Gaussian smearing of 0.2 eV. Each energy had a search for lower electronic states. rev-vdW-DF2's also tested for a magnet, and the other methods have spin only where it found one. Wavenumbers are with the slab held still, so by the reduced mass the stretch of a bond to one of its atoms is too low, by up to about half where that atom is much the lighter. Reactants and products are each at their lowest found, and apart, from runs that aren't among those timed here. Atoms count as bonded within 1.22 times the sum of their covalent radii plus 0.1 Å, and hollows of different stacking aren't told apart.", "search": "The learned potential PET-MAD began 18 scans and 40 guesses with the bonds half made, and refined the lowest, which it also tried at 24 other places. Another learned potential climbed from 32 copies of the lowest tops. DFT tried 3 of the lowest paths, and a lower one may exist. Moves between sites and conformers are taken to be faster than the step. One calculator jumped between all these structures, which is the likely cause of any warning on its trajectory's energy.", "known_errors": ["Against 15 barriers of small molecules on Ru, Rh, Ir and NiAl, derived from measurements (three are those of functionals that match molecular beams, one of them RPBE), the mean absolute error was 0.41 eV (46% of the mean size) in rev-vdW-DF2, 0.50 (55%) in r²SCAN+rVV10, 0.35 (39%) in optB88-vdW and 0.16 (18%) in RPBE. On average rev-vdW-DF2 put the 7 from the gas 0.56 eV (77%) too low, the 5 splittings on the surface 0.29 eV (31%) too low and the 3 recombinations 0.28 eV (22%) too high. In rev-vdW-DF2, 29 differences between them of over 0.2 eV (0.87 on average) were 58% off, and 86% had the right sign. So rev-vdW-DF2 missed our pass mark (0.2 eV and 25%, with differences under 50% off and 85% right in sign). RPBE met it. Trends between faces are barely tested. No measured case had a halogen, a precursor or a large ligand, or was on Mo or a silicide.", "In all 26 whole reactions that were checked against tabulated enthalpies (of metal halides, carbonyls and RuO₄), all four methods put the way from the gaseous precursor to the film too far uphill, by a mean 1.6 to 1.9 eV a molecule (47% to 57% of the mean size). Their spread doesn't show this error, and how it's shared among the steps is unknown.", "A random 162 steps were searched again on PET-MAD alone, about three times as hard and from another seed. In rev-vdW-DF2 its top was over 0.1 eV lower (about 14% of a typical barrier) in 24, and that much higher in 11. Only 10 of the lower ones were converged saddles that lead to the products, and those were at most 0.5 eV lower.", "As a test of the program alone, VASP made r²SCAN+rVV10 single points on the same structures for 1099 steps of smaller fragments without spin. Its barriers differed from our DFT code's by a mean 0.004 eV (0.6% of their mean size), and by at most 0.03."], "outcome": "The top is a saddle that was converged on DFT's forces, with a negative curvature along its mode. DFT relaxations from its two sides gave the structures before and after it. Those could stop at 0.05 eV/Å, so either may be a shelf and no true minimum.", "top_above_the_reactants_eV": {"rev-vdW-DF2": 0.12, "r²SCAN+rVV10": 0.12, "optB88-vdW": 0.13, "RPBE": 0.1, "range": "0.03 eV, 26% of their mean size (0.01 eV without RPBE)"}, "reaction_energy_eV": {"rev-vdW-DF2": 0.04, "r²SCAN+rVV10": -0.04, "optB88-vdW": 0.05, "RPBE": -0.06, "range": "0.11 eV, of values near zero (0.09 eV without RPBE)", "signs": "differ"}, "rates": {"about": "By transition-state theory, at kT/h over the highest in free energy of the top and the two sides, with no tunnelling, diffusion or count of equivalent paths. Where two fragments meet, a constant is per site, and is to be multiplied by both coverages. The adsorbate's atoms vibrate harmonically on a rigid slab, with imaginary modes and those under 50 cm⁻¹ raised to that, which understates the entropy of what is loosely bound.", "°C": [200, 300, 400], "forward": {"rev-vdW-DF2_zero_point_change_to_the_top_eV": -0.01, "rev-vdW-DF2_prefactor_over_the_top_at_300_°C_per_s": "2.9e+12", "log10_rate_constant_per_s": {"rev-vdW-DF2": [11.2, 11.5, 11.6], "r²SCAN+rVV10": [11.2, 11.4, 11.6], "optB88-vdW": [11.2, 11.4, 11.6], "RPBE": [11.4, 11.6, 11.8], "range": [0.2, 0.2, 0.2], "range_without_RPBE": [0.0, 0.1, 0.0]}}, "backward": {"rev-vdW-DF2_zero_point_change_to_the_top_eV": 0.0, "rev-vdW-DF2_prefactor_over_the_top_at_300_°C_per_s": "1.4e+12", "log10_rate_constant_per_s": {"rev-vdW-DF2": [11.3, 11.5, 11.6], "r²SCAN+rVV10": [10.4, 10.7, 11.0], "optB88-vdW": [11.3, 11.5, 11.6], "RPBE": [10.5, 10.8, 11.0], "range": [0.9, 0.8, 0.6], "range_without_RPBE": [0.9, 0.8, 0.6]}}}, "in_rev-vdW-DF2": {"apart": {"AlClI*": "Al to 4 Al and 1 Zr; Cl to 1 Al; I to 1 Al", "AlCl*": "Al to 5 Al", "I*": "I to 2 Al"}, "along_the_path": {"before": {"eV_against_the_top_on_the_structures_mesh": -0.11, "parting_Al1–I3_Å": 2.63, "bonded": "Al to 4 Al and 1 Zr; Cl to 1 Al; I to 1 Al"}, "top": {"eV_against_the_top_on_the_structures_mesh": 0.0, "parting_Al1–I3_Å": 3.03, "bonded": "Al to 4 Al and 1 Zr; I to 2 Al"}, "after": {"eV_against_the_top_on_the_structures_mesh": -0.1, "parting_Al1–I3_Å": 4.01, "bonded": "Al to 4 Al and 1 Zr; I to 2 Al"}}, "at_the_top": {"bonds_to_the_slab_Å": {"Al1–Zr(s)": [2.71], "Al1–Al(s)": [2.86, 2.89, 3.07, 3.1], "I3–Al(s)": [2.75, 3.25]}, "own_bonds_Å": {"Al1–Cl2": 2.13, "Al1–I3": 3.03}, "bader_charge_e": -0.76, "bader_charges_e": {"Al1": 0.73, "Cl2": -0.82, "I3": -0.67}, "work_function_eV": {"clean": 4.21, "with_it": 4.55}, "d_band_centre_of_the_bonded_atoms_when_clean_eV": 1.24, "largest_move_of_a_slab_atom_Å": 0.13, "wavenumbers_cm-1": "30i 33 38 71 82 109 157 186 499", "structure_Å": "Al1 0.00 0.00 1.22; Cl2 -1.08 -0.14 3.06; I3 2.73 0.30 2.51; Zr(s) -0.02 -0.25 -1.48; Al(s) 2.47 -0.79 0.00; Al(s) 0.49 -2.78 0.02; Al(s) -2.68 0.29 -0.32; Al(s) -0.61 2.39 -0.28; Al(s) 4.45 1.36 -0.04"}}, "run_times": ["a search for a fragment's poses with the learned potential PET-MAD (87 atoms): 420 s on 16 vCPUs (AMD EPYC).", "a search for a step's saddles with the learned potential PET-MAD (87 atoms): 866 s on 16 vCPUs (AMD EPYC).", "rev-vdW-DF2 search for a saddle and its ends in our DFT code, with the learned potential PET-MAD choosing the steps (87 atoms): 720 s on 16 vCPUs (AMD EPYC).", "rev-vdW-DF2 relaxation of a slab in our DFT code (84 atoms): 34 s on 16 vCPUs (Intel Xeon).", "rev-vdW-DF2 single point on a slab in our DFT code, with a search for lower electronic states, 3 runs (84 to 87 atoms): 63 to 480 s each on 16 vCPUs (AMD EPYC, Intel Xeon).", "r²SCAN+rVV10 single point on a slab in our DFT code, with a search for lower electronic states, 2 runs (84 to 87 atoms): 99 to 102 s each on 16 vCPUs (AMD EPYC).", "optB88-vdW single point on a slab in our DFT code, with a search for lower electronic states, 2 runs (84 to 87 atoms): 38 to 56 s each on 16 vCPUs (AMD EPYC).", "RPBE single point on a slab in our DFT code, with a search for lower electronic states, 2 runs (84 to 87 atoms): 24 to 31 s each on 16 vCPUs (AMD EPYC).", "searches for saddles and their ends with a learned potential, and not DFT (87 atoms): 22 s on one shared H100.", "rev-vdW-DF2 force constants of an adsorbate by finite differences in our DFT code (87 atoms): 317 s on 16 vCPUs (Intel Xeon)."]}